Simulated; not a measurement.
{"formula": "TaNbVO6", "space_group": "P-31c", "property": "electronic permittivity and Born charges", "method": {"name": "HSE06 perturbation theory, with the ions held, on the structure from r²SCAN+U (U = 1 eV on V), in its magnetic order and averaged over that order's domains", "program": "dft", "known_error": "In our tests of HSE06 on 15 magnetic insulators, beside four in which it gave no value or didn't finish, the electronic permittivity was typically 6% from the measured one, and no crystal's mean error was much over 10%, except in two compounds of Eu, whose values were 20 and 51% too high."}, "notes": ["The indices and the reflectance, at normal incidence, hold well below the gap and above the vibrations, and the polarisability is by Clausius and Mossotti's relation. A single permittivity is a mean over directions, and the single index and the reflectance follow from the mean electronic permittivity. The principal indices are listed lowest first, and the birefringence is their spread.", "Tensors have x along a and y in the plane of a and b, and a Born tensor is that of the atom at its site's listed position, with a row for each direction of the field.", "The structure's stability wasn't tested in HSE06.", "The values leave out spin–orbit coupling.", "The remaining notes are on the crystal's structure and ground state.", "In our tests on oxides, the gap in r²SCAN with a U missed measured ones by 0.5 eV on average, and was about as often too wide as too narrow.", "r²SCAN+U can choose the wrong magnetic order, or give one to a crystal that really has none."], "caution": "Some of these results are doubtful; see the notes after them.", "values": {"electronic_permittivity": 7.25, "refractive_index": 2.69, "principal_refractive_indices": [2.56, 2.755, 2.755], "birefringence": 0.195, "reflectance_below_the_gap": 0.21, "electronic_polarisability_Å3_per_formula_unit": 16.2, "electronic_permittivity_tensor": [[7.59, 0, 0], [0, 7.59, 0], [0, 0, 6.56]], "born_charges_e": [{"site": "Ta", "mean": 8.4, "tensor": [[8.96, 0, 0], [0, 8.96, 0], [0, 0, 7.29]]}, {"site": "Nb", "mean": 8.44, "tensor": [[8.06, 0.61, 0], [-0.61, 8.06, 0], [0, 0, 9.19]]}, {"site": "V", "mean": 0.97, "tensor": [[0.68, 0, 0], [0, 0.68, 0], [0, 0, 1.55]]}, {"site": "O", "mean": -2.97, "tensor": [[-2.17, 0.39, 0.82], [0.02, -3.73, -1.73], [0.32, -2.18, -3.01]]}]}, "structure": {"cell": {"a": 5.063, "c": 9.055}, "sites": [["Ta", "2c", "1/3", "2/3", 0.25], ["Nb", "2b", 0, 0, 0], ["V", "2d", "2/3", "1/3", 0.25], ["O", "12i", 0.0162, 0.3318, 0.1265]], "relaxed_in": "r²SCAN+U (U = 1 eV on V)", "starting_structure": "a calculated one from the Alexandria database"}, "ground_state": {"method": "r²SCAN+U", "program": "dft", "energy_above_hull_meV_per_atom": 39, "magnetic_order": "antiferromagnetic"}, "notes_on_the_results": {"notes": ["Where the gap without exact exchange is narrow or closed, as it is here, HSE06's electronic permittivity can be far off."]}, "run_times": {"this_property": ["HSE06 single point (36 atoms, 24 k-points, spin-polarised): 99 s on 16 vCPUs (Intel Xeon).", "HSE06 DFPT permittivity and Born charges with their ground state (36 atoms, 24 k-points, further k-points of its own for the field's response, spin-polarised): 18 min on 32 vCPUs (AMD EPYC).", "Together these used 10 vCPU-hours."]}}